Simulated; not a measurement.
{"formula": "Mg2Pt5B", "space_group": "I4mm", "property": "optical response and colour of a metal", "method": {"name": "r²SCAN", "program": "dft", "known_error": "In our tests on 21 metals, its reflectance near 633 nm missed the measured one by 4 percentage points in the median, but by 19 to 28 in copper, TiN and AuAl₂, and in an earlier test by 38 in VN."}, "notes": ["The spectrum is that of independent particles, without local fields or spin–orbit coupling. The free electrons' damping isn't calculated, but taken as 0.1 eV. The transitions between bands are smeared by 0.1 eV, and their lifetimes, which would smooth peaks and dips, are left out.", "A reflectance is a flat surface's at normal incidence, and the colour is that of its mirror reflection in daylight. They and ε are means over polarisations. The film is free-standing and has that mean ε, and the sunlight is AM1.5G. The sphere is far smaller than the wavelength, and a value for a range is a mean over photon energy.", "The lowest plasmon is taken as the first energy at which ε₁ rises through zero with an ε₂ under 2, or under 5 if that zero is sharp."], "structure": {"cell": {"a": 5.604, "c": 8.042}, "sites": [["Mg", "4b", 0, 0.5, 0], ["Pt", "2a", 0, 0, 0.0081], ["Pt", "8c", 0.242, 0.242, 0.2506], ["B", "2a", 0, 0, 0.7439]], "relaxed_in": "r²SCAN", "starting_structure": "a calculated one from the Alexandria database"}, "values": {"unscreened_plasma_energy_of_free_electrons_eV": 4.25, "least_unscreened_plasma_energy_over_polarisations_eV": 3.87, "polarisation_of_plasmon_and_onset": "across c", "lowest_plasmon_eV": null, "interband_onset_eV": null, "reflectance_percent": {"450 nm": 52, "550 nm": 60, "633 nm": 59, "650 nm": 59}, "permittivity_at_633_nm": {"ε1": -2.6, "ε2": 25}, "interband_ε2": {"0.5 eV": 60, "0.75 eV": 23, "1 eV": 37, "1.25 eV": 38, "1.5 eV": 27, "2 eV": 24, "3 eV": 12, "5 eV": 5.7}, "plasmonic_quality_−ε1/ε2_at_633_nm": 0.11, "colour_CIELAB": {"L*": 81, "a*": -2, "b*": 6, "C*": 6}, "sunlight_absorbed_by_an_opaque_piece_percent": 39, "daylight_through_a_10_nm_film_percent": 21, "width_of_hyperbolic_range_eV": 0.0, "absorption_of_a_small_sphere_in_water_um2_per_um3": {"400 to 700 nm": 17, "700 to 1350 nm": 4.6}, "mean_interband_ε2_from_800_to_2500_nm": 34}, "ground_state": {"method": "r²SCAN", "program": "dft", "energy_above_hull_meV_per_atom": 34, "magnetic_order": "none"}, "notes_on_the_results": {"notes": ["The free electrons' plasma energy is 4.25 eV (4.4 across c and 3.9 along c). The plasmon is given for light polarised across c, where the crystal conducts best. That polarisation's ε₁ first rises through zero at 0.83 eV, but with an ε₂ of 26 that is too damped to count as a plasmon. That polarisation has no plasmon up to 24 eV.", "Up to 8 eV, the mean ε₂ of the transitions between bands has a local peak of 40 at 1.2 eV. For light polarised across c, the ε₂ of the transitions between bands is already over 1 at 0.3 eV, the lowest energy that is looked at, so no onset is given.", "At 633 nm, depending on the polarisation, it reflects 61% across c and 55% along c, a contrast of 6 points.", "The absorption of a small sphere of it in water has no strong, clear peak between 0.5 and 5 eV, but rises to 73 μm² per μm³ by 5 eV. The sphere's plasmon needs ε₁ near −3.5 and a small ε₂.", "From 3.93 eV to 6.53 eV, ε₁ is negative for one polarisation and positive for another, and that is the widest of several such stretches. But to count as hyperbolic it has to be larger in size than ε₂ in both, and no such range is 0.05 eV wide. Within that stretch it comes nearest at 5.20 eV, where ε is −1.2 + 5.6i across c and 1.0 + 5.3i along c."]}, "run_times": {"this_property": ["r²SCAN single point with independent-particle optics (8 atoms, 8×8×8 k-mesh, 121 bands, k·p interpolation between the k-points): 91 s on 4 vCPUs (AMD EPYC)."]}}